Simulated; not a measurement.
{"formula": "Ti6PtSb", "space_group": "Pm-3", "property": "Bader charges", "method": {"name": "r²SCAN, with Bader's analysis of the density", "program": "our DFT code", "known_error": "In our tests on over 100 crystals, our DFT code's and VASP's mean charges of an element differed by 0.01 e in the median, and by about 0.3 e at most, in perchlorates, where our DFT code's match a calculation with all the electrons."}, "notes": ["A Bader charge is not an oxidation state: in a salt it's usually smaller, and in an alloy it also counts how the atoms share the space.", "Our own script averages the atoms' charges, and gives any maximum of the density on a bond between two like atoms of a non-metal or metalloid to those atoms.", "Electrons between the atoms, as in an electride, count as an atom's unless the density has a maximum there.", "The values leave out spin–orbit coupling."], "caution": "The crystal's structure or ground state is in some doubt; see the notes after the results.", "values": {"mean_charges_e": {"Ti": 0.77, "Pt": -2.84, "Sb": -1.75}, "mean_basin_volumes_Å3": {"Ti": 12.9, "Pt": 28.5, "Sb": 27.5}}, "structure": {"cell": {"a": 5.109}, "sites": [["Ti", "6f", 0.2396, 0, 0.5], ["Pt", "1a", 0, 0, 0], ["Sb", "1b", 0.5, 0.5, 0.5]], "relaxed_in": "r²SCAN", "starting_structure": "a calculated one from the Open Quantum Materials Database"}, "ground_state": {"method": "r²SCAN", "program": "our DFT code", "energy_above_hull_meV_per_atom": 5, "magnetic_order": "antiferromagnetic", "kind_of_order_is_decided_in_this_method": false}, "notes_on_the_results": {"notes": ["The remaining notes are on the crystal's structure and ground state.", "The magnetic order is undecided, since the lowest states are too close to rank with confidence. Only some starts reach its moments, and DFT often gives such a metal moments that the real one lacks, so this one's may not be real."]}, "run_times": {"this_property": ["Our DFT code, r²SCAN single point with Bader charges (16 atoms, 432 k-points, spin-polarised): 85 s on 16 vCPUs (AMD EPYC)."]}}